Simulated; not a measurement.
{"formula": "Ag2HgSiTeS3", "space_group": "Cm", "property": "a calculation that gave no result", "of": {"calculation": "a switching path"}, "method": {"name": "a switching path, for the crystal as relaxed in r²SCAN+rVV10", "program": "The DFT code for the ground state"}, "notes": ["The remaining notes are on the crystal's structure and ground state.", "r²SCAN+rVV10 puts Cu's and Ag's filled d levels too high, so such a compound's gap is typically 0.6 to 1.1 eV too narrow, and can close."], "structure": {"cell": {"a": 8.231, "b": 7.89, "c": 7.065, "beta": 124.13}, "sites": [["Ag", "4b", 0, 0.2003, 0], ["Hg", "2a", 0.4474, 0, 0.4881], ["Si", "2a", 0.9356, 0, 0.4558], ["Te", "2a", 0.3026, 0, 0.7521], ["S", "2a", 0.8252, 0, 0.6646], ["S", "4b", 0.3562, 0.2822, 0.2413]], "relaxed_in": "r²SCAN+rVV10", "starting_structure": "a calculated one from the Open Quantum Materials Database"}, "ground_state": {"method": "r²SCAN+rVV10", "program": "dft", "energy_above_hull_meV_per_atom": 68, "magnetic_order": "none"}, "notes_on_the_results": {"notes": ["The polarisation would be the change from a reference, a non-polar structure halfway to the reversed crystal, and each one that DFT was given couldn't be relaxed, or changed too far as it relaxed. The search found only far references, which take a large shear, or a shift of over 1.2 Å for some atom or 0.56 Å as a root mean square. A real crystal may well not switch by so long a route."]}, "run_times": {"this_calculation": ["The learned potential PET-OMat, screening of polarisation-switching paths (8 atoms, 2 paths): 17 s on 4 vCPUs (AMD EPYC).", "r²SCAN+rVV10 relaxation, 7 runs (8 atoms): from 18 s (224 k-points, 7 steps) to 51 s (528 k-points, 9 steps) on 16 vCPUs (AMD EPYC), summing to 3.9 min.", "r²SCAN+rVV10 single point (8 atoms, 528 k-points): 16 s on 16 vCPUs (AMD EPYC).", "Together these used 68 vCPU-minutes."]}}